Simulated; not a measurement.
{"formula": "BaTe2O6", "space_group": "Cmcm", "property": "electric field gradients and quadrupole couplings", "method": {"name": "r²SCAN", "program": "dft", "known_error": "In our tests on 74 crystals, 83 quadrupole couplings of various elements lay typically 10% from the measured ones, and within 25% four times in five, though small ones can be far off."}, "notes": ["The gradients are for atoms at rest. Vzz is the tensor's principal value of largest size. A coupling is the size of eQVzz/h, for the isotope's tabulated quadrupole moment Q (Stone, IAEA, INDC(NDS)-0833, 2021). A site's number counts its element's sites in the structure's order.", "Spin–orbit coupling is left out, which can move the gradients at and beside Te. In our tests it moved some heavy elements' by next to nothing, and Bi's in Bi₂Se₃ by over half.", "The remaining notes are on the crystal's structure and ground state.", "The gap in r²SCAN is typically 20 to 30% too narrow, by our tests."], "values": {"sites": {"Ba": {"Vzz_1e21_V_per_m2": -9.14, "asymmetry": 0.22, "isotope": "137Ba", "quadrupole_coupling_size_MHz": 52.1, "highest_NQR_line_MHz": 26.3}, "Te1": {"Vzz_1e21_V_per_m2": 14.2, "asymmetry": 0.11}, "Te2": {"Vzz_1e21_V_per_m2": -73.1, "asymmetry": 0.02}, "O1": {"Vzz_1e21_V_per_m2": 13.6, "asymmetry": 0.02, "Vzz_axis": "along b (towards a neighbouring Te)", "isotope": "17O", "quadrupole_coupling_size_MHz": 8.39, "highest_NQR_line_MHz": 2.52}, "O2": {"Vzz_1e21_V_per_m2": 14.4, "asymmetry": 0.23, "Vzz_axis": "along c", "isotope": "17O", "quadrupole_coupling_size_MHz": 8.94, "highest_NQR_line_MHz": 2.65}, "O3": {"Vzz_1e21_V_per_m2": 11.1, "asymmetry": 0.55, "Vzz_axis": "at 13° to its shortest bond (to Te)", "isotope": "17O", "quadrupole_coupling_size_MHz": 6.88, "highest_NQR_line_MHz": 1.96}}}, "structure": {"cell": {"a": 5.597, "b": 12.872, "c": 7.363}, "sites": [["Ba", "4c", 0, 0.2796, 0.25], ["Te", "4a", 0, 0, 0], ["Te", "4c", 0, 0.5852, 0.25], ["O", "4c", 0, 0.7272, 0.25], ["O", "4c", 0, 0.953, 0.25], ["O", "16h", 0.2362, 0.1051, 0.0449]], "relaxed_in": "r²SCAN", "starting_structure": "a calculated one from the Materials Project"}, "ground_state": {"method": "r²SCAN", "program": "dft", "energy_above_hull_meV_per_atom": 0, "magnetic_order": "none"}, "notes_on_the_results": {"notes": ["By Löwdin's projections, O1's p orbital along the axis of Vzz holds 1.42 electrons, and the two across it 1.78 each on average; O2's p orbital along the axis of Vzz holds 1.45 electrons, and the two across it 1.83 each on average; O3's p orbital along the axis of Vzz holds 1.48 electrons, and the two across it 1.78 each on average. These counts move charge from anions to cations, so they compare only between sites with like neighbours, and to about 0.03 electron. They can explain a change of tens of percent in a gradient, but no smaller one."]}, "run_times": {"this_property": ["r²SCAN single point with electric field gradients (18 atoms, 160 k-points): 10 s on 4 vCPUs (AMD EPYC).", "r²SCAN single point (18 atoms, 160 k-points): 14 s on 4 vCPUs (AMD EPYC).", "Together these used 96 vCPU-seconds."]}}